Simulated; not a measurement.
{"formula": "Ta4RhSi", "space_group": "P4/mcc", "property": "Bader charges", "method": {"name": "r²SCAN, with Bader's analysis of the density", "program": "our DFT code", "known_error": "In our tests on over 100 crystals, our DFT code's and VASP's mean charges of an element differed by 0.01 e in the median, and by about 0.3 e at most, in perchlorates, where our DFT code's match a calculation with all the electrons."}, "notes": ["A Bader charge is not an oxidation state: in a salt it's usually smaller, and in an alloy it also counts how the atoms share the space.", "Our own script averages the atoms' charges, and gives any maximum of the density on a bond between two like atoms of a non-metal or metalloid to those atoms.", "Electrons between the atoms, as in an electride, count as an atom's unless the density has a maximum there.", "The values leave out spin–orbit coupling."], "values": {"mean_charges_e": {"Ta": 0.75, "Rh": -1.59, "Si": -1.4}, "mean_basin_volumes_Å3": {"Ta": 16.2, "Rh": 17.9, "Si": 16.8}}, "structure": {"cell": {"a": 6.252, "c": 5.096}, "sites": [["Ta", "8m", 0.1601, 0.3423, 0], ["Rh", "2a", 0, 0, 0.25], ["Si", "2c", 0.5, 0.5, 0.25]], "relaxed_in": "r²SCAN", "starting_structure": "a calculated one from the Alexandria database"}, "ground_state": {"method": "r²SCAN", "program": "our DFT code", "energy_above_hull_meV_per_atom": 98, "magnetic_order": "none"}, "run_times": {"this_property": ["Our DFT code, r²SCAN single point with Bader charges (12 atoms, 432 k-points): 96 s on 4 vCPUs (Intel Xeon)."]}}